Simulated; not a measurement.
{"material": "amorphous Zr₀.₉P₀.₁O₂.₀₅ on 4H-SiC", "family": "amorphous insulators on GaN and silicon carbide", "design": {"channel": "4H-SiC", "host": "Zr", "guest": "P", "share": 0.1, "nitrogen": 0}, "what": "band alignment of amorphous Zr₀.₉P₀.₁O₂.₀₅ on 4H-SiC(0001)", "method": "The line-up is the mean of 10 stacks in r²SCAN, and the insulator's edges are the median of 6 vibrating cells in dielectric-dependent PBE0. All were quenched with the learned potential PET-MAD. The channel's edges are HSE06's, with spin–orbit coupling. The code is our DFT code, but for the channel's lattice and spin–orbit shift and the permittivity, which are VASP's. The interfaces are abrupt, with no interlayer. A stack has a gap if r²SCAN gives it over 0.3 eV at its one k-point. The others are averaged in, and the barriers are unsound if they are the majority. The optical permittivity is from r²SCAN in VASP.", "check_against_measurements": {"summary": "Barriers for holes were compared with 18 photoemission values from three groups, mostly of simple oxides on GaN. A change of insulator within one group's values was 0.63 eV off, against 1.03 eV for predicting no change, but among the metal oxides alone it was hardly better than predicting no change. Barriers for electrons failed the same check (1.6 eV off, no better than no change), and oxynitrides, the interface's own dipole and the other properties are unchecked.", "properties": {"barrier for holes": {"bar": "missed, with an error in a change of 0.63 eV, where 0.5 was allowed and predicting no change gives 1.03", "least_change_taken_as_resolved": "0.65 eV"}}, "failed": {"barrier for electrons": "an error in a change of 1.63 eV, against a bar of 0.50 and 1.60 for predicting no change"}}, "known_limit": "Against 12 measured cases on GaN and SiC, ten of this method's conduction edges were within about 0.8 eV, as often high as low. MgO's was about 3 eV too low, and that of an oxide of Al and Ti 1.5 eV too high. So a change in the barrier for electrons between insulators was no better than predicting none.", "caveats": ["By our own rule, a cell is partly crystallised if its cations' strongest Bragg peak is over half a perfect crystal's. Glassy ones have 0.15 to 0.4 of it, and some lie between.", "The hybrid's gaps of these glasses can miss those of real films by about 2 eV either way. Silica's is 9.9 eV against a measured 8.9 (Afanas'ev and Stesmans, 2000), and MgO's barriers on GaN are 2.3 eV for holes and 0.1 for electrons, against a measured 1.2 and 2.8 (Supardan and colleagues, 2019)."], "percent_of_stacks_with_a_gap": 100.0, "channel_gap_ev": 3.137, "values": {"electron_barrier_ev": 0.452, "hole_barrier_ev": 2.207, "insulator_gap_ev": 5.796, "density_g_cm3": 4.773, "optical_permittivity": 4.103}, "standard_errors_of_sampling": {"electron_barrier_ev": 0.085, "hole_barrier_ev": 0.087, "insulator_gap_ev": 0.059, "density_g_cm3": 0.04, "optical_permittivity": 0.013}, "partly_crystallised_but_counted_with_the_rest": {"stacks": "0 of 10", "cells_of_the_glass": "0 of 6"}, "definitions": "The barrier for holes is the channel's valence edge less the insulator's, and that for electrons is the insulator's conduction edge less the channel's. By our own rule, the glass's valence edge passes over one filled level for every 20 anions, which in oxides usually puts it 0.2 to 0.7 eV under the highest, and with nitrogen can put it further. Its conduction edge passes over up to as many empty levels that are spread over fewer than ten atoms.", "run_times": ["r²SCAN and HSE06 on the channel's crystal in our DFT code (8 atoms): 8 s on 16 vCPUs (Intel Xeon).", "melt, quench and vibrations of the glass with PET-MAD, 6 runs (107 atoms): 3,050 to 3,135 s each on 4 vCPUs (AMD EPYC).", "r²SCAN relaxation of the glass in our DFT code, 6 runs (107 atoms): 244 to 1,217 s each on 16 vCPUs (AMD EPYC, Intel Xeon).", "levels of the glass in our DFT code, once with HSE06 and twice with dielectric-dependent PBE0, 6 runs (107 atoms): 232 to 484 s each on 16 vCPUs (AMD EPYC, Intel Xeon).", "melt and quench of the insulator on the channel with PET-MAD, 10 runs (287 atoms): 834 to 2,010 s each on 16 vCPUs (AMD EPYC, Intel Xeon).", "r²SCAN relaxation of the stack in our DFT code, 10 runs (383 atoms): 207 to 511 s each on 16 vCPUs (AMD EPYC, Intel Xeon)."]}